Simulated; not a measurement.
{"formula": "Ca5Zn3", "space_group": "P4/mmm", "property": "relaxed structure and formation energy", "method": {"name": "r²SCAN", "program": "dft", "known_error": "On alloys and other crystals with few anions or none in our tests, it missed measured formation enthalpies by 0.05 eV per atom and volumes by 1.5% on average. Its competing phases and elements may have used any of our builds. Put on one zero, their energies agreed within 0.13 meV per atom in nine of ten, but about one magnetic run in fifty ended in another state."}, "notes": ["A learned potential took the relaxation's first steps, and DFT finished it. No distortion of lower symmetry was looked for, except any that an order of spins or orbitals brings, so the crystal may be unstable against one.", "The hull is built from a list of measured and predicted phases of these elements, in the same method. Most of those were relaxed by a learned potential and then loosely by DFT, which in a few left the potential's cell as it was.", "The states at the Fermi level are averaged over about 0.1 eV.", "A label such as Ca1 counts that element's sites, in the structure's order.", "The formation energy is relative to fcc Ca and hcp Zn."], "values": {"formation_energy_eV_per_atom": -0.189, "energy_above_hull_meV_per_atom": 2, "cohesive_energy_eV_per_atom": 2.04, "band_gap_eV": 0.0, "states_at_fermi_level_per_eV_per_atom": 0.79, "unenhanced_sommerfeld_coefficient_mJ_per_K2_per_mol_of_atoms": 1.86, "density_g_per_cm3": 2.86, "volume_Å3_per_atom": 28.78, "magnetic_order": "none", "dimensions_of_bonding": 3, "is_polar": false, "nearest_neighbours_Å": {"Ca–Zn": 3.15}, "neighbours": {"Ca1": "8 Zn at 3.19 Å and 6 Ca (2 at 3.59 and 4 at 3.69 Å)", "Ca2": "4 Zn at 3.15 Å and 9 Ca (1 at 3.59, 4 at 3.69 and 4 at 4.03 Å)", "Ca3": "4 Zn at 3.16 Å and 9 Ca (1 at 3.55, 4 at 3.69 and 4 at 4.03 Å)", "Zn1": "8 Ca at 3.16 Å [cube]", "Zn2": "8 Ca (4 at 3.15 and 4 at 3.19 Å)"}, "shortest_distances_of_other_pairs_Å": {"Zn–Zn": 3.66}, "lowest_mixture_of_other_formulas": [{"formula": "Ca2Zn", "space_group": "I4/mmm", "share_of_atoms": 0.75, "formation_energy_eV_per_atom": -0.171, "structure_is_by_analogy": true}, {"formula": "CaZn", "space_group": "Pnma", "share_of_atoms": 0.25, "formation_energy_eV_per_atom": -0.252, "structure_is_by_analogy": true}], "energy_above_that_mixture_meV_per_atom": 2}, "structure": {"cell": {"a": 3.693, "c": 16.878}, "sites": [["Ca", "1a", 0, 0, 0], ["Ca", "2g", 0, 0, 0.2126], ["Ca", "2h", 0.5, 0.5, 0.3948], ["Zn", "1b", 0, 0, 0.5], ["Zn", "2h", 0.5, 0.5, 0.1085]], "relaxed_in": "r²SCAN", "before_relaxation": {"source": "a calculated one from the Alexandria database", "space_group": "P4/mmm", "cell": {"a": 3.691, "c": 16.977}, "sites": [["Ca", "1a", 0, 0, 0], ["Ca", "2g", 0, 0, 0.2153], ["Ca", "2h", 0.5, 0.5, 0.3934], ["Zn", "1b", 0, 0, 0.5], ["Zn", "2h", 0.5, 0.5, 0.111]]}}, "notes_on_the_results": {"notes": ["Another structure of this formula, one from the Materials Project in space group I4/mcm, lies 2 meV per atom below the crystal, which counts as a tie, and its volume is about 2% larger.", "No lower state came from starting with parallel spins. The first, coarse run had moments, which died in the relaxation."]}, "run_times": {"relaxation_and_ground_state": ["The learned potential PET-MAD, first guess at the structure, which DFT may not use (8 atoms): 10 s on 4 vCPUs (AMD EPYC).", "r²SCAN single point, 4 runs (8 atoms): from 8 s (196 k-points, light settings) to 23 s (196 k-points, spin-polarised, light settings) on 4 vCPUs (AMD EPYC), summing to 60 s.", "r²SCAN relaxation, 3 runs (8 atoms): from 11 s (507 k-points, 4 steps) to 23 s (196 k-points, spin-polarised, 5 steps) on 16 vCPUs (AMD EPYC), summing to 53 s.", "r²SCAN single point with band energies (8 atoms, 256 k-points, bands at 124 k-points): 7 s on 16 vCPUs (AMD EPYC).", "Together these used 21 vCPU-minutes."]}}